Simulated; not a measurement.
{"formula": "Li3Sc2VO6", "space_group": "P-1", "property": "Bader charges", "method": {"name": "r²SCAN+U (U = 1 eV on V), with Bader's analysis of the density", "program": "our DFT code", "known_error": "In our tests on over 100 crystals, our DFT code's and VASP's mean charges of an element differed by 0.01 e in the median, and by about 0.3 e at most, in perchlorates, where our DFT code's match a calculation with all the electrons."}, "notes": ["A Bader charge is not an oxidation state: in a salt it's usually smaller, and in an alloy it also counts how the atoms share the space.", "Our own script averages the atoms' charges, and gives any maximum of the density on a bond between two like atoms of a non-metal or metalloid to those atoms.", "The remaining notes are on the crystal's structure and ground state.", "In our tests on oxides, the gap in r²SCAN with a U missed measured ones by 0.5 eV on average, and was about as often too wide as too narrow.", "r²SCAN+U can choose the wrong magnetic order, or give one to a crystal that really has none.", "With a U, an order of the d orbitals can distort a crystal far more than it really does."], "values": {"mean_charges_e": {"Li": 0.9, "Sc": 2.03, "V": 1.88, "O": -1.44}, "mean_basin_volumes_Å3": {"Li": 3.1, "Sc": 8.1, "V": 8.0, "O": 14.0}}, "structure": {"cell": {"a": 3.05, "b": 5.98, "c": 6.746, "alpha": 101.7, "beta": 102.84, "gamma": 90.36}, "sites": [["Li", "1a", 0, 0, 0], ["Li", "2i", 0.3435, 0.6743, 0.6866], ["Sc", "2i", 0.3335, 0.1729, 0.6696], ["V", "1c", 0, 0.5, 0], ["O", "2i", 0.1569, 0.5829, 0.3123], ["O", "2i", 0.1728, 0.0715, 0.3409], ["O", "2i", 0.4838, 0.7345, 0.0055]], "relaxed_in": "r²SCAN+U (U = 1 eV on V)", "starting_structure": "a calculated one from the Alexandria database"}, "ground_state": {"method": "r²SCAN+U", "program": "our DFT code", "energy_above_hull_meV_per_atom": 39, "magnetic_order": "antiferromagnetic"}, "notes_on_the_results": {"notes": ["The remaining notes are on the crystal's structure and ground state.", "The crystal's relaxation began in space group C2/m with 12 atoms in the primitive cell, and didn't keep that symmetry.", "Against the structure on which the magnetic orders were first compared, the lowest one's relaxation shifts atoms by up to 0.06 Å."]}, "run_times": {"this_property": ["Our DFT code, r²SCAN+U single point with Bader charges (24 atoms, 192 k-points, spin-polarised): 84 s on 16 vCPUs (Intel Xeon)."]}}